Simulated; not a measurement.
{"formula": "SrSnSeS", "space_group": "Pmm2", "property": "Seebeck coefficient against doping and temperature", "of": {"carriers": "holes"}, "method": {"name": "Boltzmann equation at a constant relaxation time, on r²SCAN's bands with spin–orbit coupling and without rVV10", "program": "The DFT code and BoltzTraP2 26.3.1", "known_error": "In our tests on 18 doped crystals with gaps under 1 eV in r²SCAN, it missed 76 measured coefficients by 24 μV/K in the median, and nine in ten by under 100."}, "notes": ["BoltzTraP2 interpolated the bands from 505 k-points that symmetry leaves distinct, and misses further points near the edges by about 1 meV.", "The undoped values hang on the gap, and the coefficient above all on the assumption that electrons and holes have the same relaxation time. At 300 K they hold only for a perfect crystal, since a real one's defects can outnumber so few carriers.", "Each mass is that of one parabolic band with as many holes and the same conductivity or Seebeck coefficient. Those are of the holes alone, and count the undoped crystal's own among them.", "The values without an axis are for grains of all orientations side by side.", "While one sign of carrier conducts, the coefficient depends on how the relaxation time changes with energy, and not on its length. The second set of values has scattering in proportion to the density of states, which in doped crystals missed measurements by more, nearly always falling short, and sometimes had the wrong sign.", "Doping only moves the Fermi level in the static crystal's bands, which is crude at 10²¹ per cm³. Phonon drag and polarons are left out, and whether the crystal can be so doped or so heated isn't calculated.", "The remaining notes are on the crystal's structure and ground state.", "With spin–orbit coupling a gap in r²SCAN+rVV10 is usually too narrow, so it needn't be nearer the real one than the gap without."], "caution": "Some of these results are doubtful; see the notes after them.", "values": {"net_doping_per_cm3": [1e+18, 1e+19, 1e+20, 1e+21], "seebeck_coefficient_microvolt_per_K": {"300 K": [320, 152, 56, null], "600 K": [326, 249, 117, null], "900 K": [139, 285, 174, null]}, "seebeck_coefficient_with_scattering_by_density_of_states_microvolt_per_K": {"300 K": [232, 88, 12, null], "600 K": [246, 162, 35, null], "900 K": [65, 176, 67, null]}, "seebeck_coefficient_by_axis_microvolt_per_K": {"a": {"300 K": [302, 147, 55, null], "600 K": [241, 244, 111, null], "900 K": [-35, 230, 159, null]}, "b": {"300 K": [330, 159, 60, null], "600 K": [407, 260, 125, null], "900 K": [342, 327, 186, null]}, "c": {"300 K": [309, 138, 43, null], "600 K": [205, 223, 92, null], "900 K": [-57, 199, 141, null]}}, "conductivity_over_relaxation_time_1e18_per_ohm_m_s": {"300 K": [0.18, 1.6, 13, null], "600 K": [0.2, 1.5, 12, null], "900 K": [0.68, 1.5, 11, null]}, "conductivity_over_relaxation_time_by_axis_1e18_per_ohm_m_s": {"a": {"300 K": [0.097, 0.82, 6.4, null], "600 K": [0.11, 0.74, 6.0, null], "900 K": [0.47, 0.75, 5.4, null]}, "b": {"300 K": [0.3, 2.9, 25, null], "600 K": [0.34, 2.7, 25, null], "900 K": [0.97, 2.8, 23, null]}, "c": {"300 K": [0.13, 1.2, 6.8, null], "600 K": [0.15, 0.94, 6.3, null], "900 K": [0.59, 0.88, 5.5, null]}}, "undoped_seebeck_coefficient_microvolt_per_K": {"300 K": 133, "600 K": 100, "900 K": 87}, "undoped_seebeck_coefficient_with_scattering_by_density_of_states_microvolt_per_K": {"300 K": 210, "600 K": 66, "900 K": 28}, "undoped_seebeck_coefficient_by_axis_microvolt_per_K": {"a": {"300 K": -63, "600 K": -75, "900 K": -91}, "b": {"300 K": 497, "600 K": 364, "900 K": 325}, "c": {"300 K": -141, "600 K": -109, "900 K": -107}}, "undoped_conductivity_over_relaxation_time_1e18_per_ohm_m_s": {"300 K": 0.0019, "600 K": 0.12, "900 K": 0.65}, "undoped_conductivity_over_relaxation_time_by_axis_1e18_per_ohm_m_s": {"a": {"300 K": 0.0014, "600 K": 0.086, "900 K": 0.48}, "b": {"300 K": 0.0023, "600 K": 0.16, "900 K": 0.85}, "c": {"300 K": 0.0021, "600 K": 0.12, "900 K": 0.61}}, "undoped_carriers_of_each_sign_per_cm3": {"300 K": 6300000000000000.0, "600 K": 4.7e+17, "900 K": 2.9e+18}, "fermi_level_below_the_valence_band_top_eV": {"300 K": [-0.02, 0.06, 0.23, null], "600 K": [-0.11, 0.01, 0.21, null], "900 K": [-0.15, -0.05, 0.17, null]}, "conductivity_mass_in_electron_masses": {"300 K": [0.16, 0.17, 0.22, null], "600 K": [0.19, 0.19, 0.23, null], "900 K": [0.21, 0.22, 0.25, null]}, "seebeck_mass_in_electron_masses": {"300 K": [0.26, 0.29, 0.41, null], "600 K": [0.33, 0.34, 0.47, null], "900 K": [0.42, 0.43, 0.55, null]}, "highest_power_factor_over_relaxation_time_1e10_W_per_m_K2_s": {"300 K": 9.7, "600 K": 30, "900 K": 57}, "doping_at_that_power_factor_per_cm3": {"300 K": 6e+20, "600 K": 6e+20, "900 K": 7e+20}, "seebeck_coefficient_at_that_power_factor_microvolt_per_K": {"300 K": 42, "600 K": 73, "900 K": 98}, "with_a_coefficient_of_at_least_100_microvolt_per_K": {"highest_power_factor_over_relaxation_time_1e10_W_per_m_K2_s": {"300 K": 4.1, "600 K": 20, "900 K": 57}, "doping_at_that_power_factor_per_cm3": {"300 K": 3e+19, "600 K": 2e+20, "900 K": 6e+20}, "seebeck_coefficient_at_that_power_factor_microvolt_per_K": {"300 K": 101, "600 K": 101, "900 K": 101}}, "gap_of_these_bands_eV": 0.33}, "structure": {"cell": {"a": 4.229, "b": 5.996, "c": 4.424}, "sites": [["Sr", "1a", 0, 0, 0], ["Sn", "1d", 0.5, 0.5, 0.464], ["Se", "1c", 0.5, 0, 0.4959], ["S", "1b", 0, 0.5, 0.0785]], "relaxed_in": "r²SCAN+rVV10", "starting_structure": "a calculated one from the Alexandria database"}, "ground_state": {"method": "r²SCAN+rVV10", "program": "dft", "energy_above_hull_meV_per_atom": 61, "magnetic_order": "none"}, "notes_on_the_results": {"notes": ["The undoped crystal's own electrons and holes change the coefficient by 10 μV/K or more up to 10¹⁸ per cm³ at 600 K and up to 10¹⁹ at 900 K, and the second set's often at heavier doping and lower temperature too. Those values hang on the gap, and on giving electrons and holes the same relaxation time. r²SCAN usually makes a gap too narrow. HSE06 gives these bands a gap of 0.47 eV.", "The bands have a gap of 0.33 eV, against a gap of 0.44 eV without spin–orbit coupling.", "Within 0.3 eV of their top, the valence bands have maxima at a point near k = (0.05, 0.5, 0.5) (2 valleys, in one spin–orbit branch), at a point near k = (0.05, 0.5, 0.5) (2 valleys, in one spin–orbit branch, 0.02 eV lower) and at the zone-boundary point k = (0.5, 0.5, 0) (one valley, 0.08 eV lower). Here k is in the reciprocal axes of the conventional cell. Valleys with a barrier of under 15 meV between them count as one. Where the coupling parts the spins, a valley that is named for a point may lie beside it.", "A null Seebeck coefficient at one doping is where the Fermi level would lie over 0.5 eV beyond the gap, which wasn't calculated.", "The highest power factor is sought among the dopings of 10¹⁷ to 10²¹ per cm³ that give the coefficient the carriers' own sign, and leave the Fermi level within 0.5 eV of the gap. At 300, 600 and 900 K its coefficient is under 100 μV/K in size, so the carriers' own conduction of heat would leave a poor thermoelectric.", "The remaining notes are on the crystal's structure and ground state.", "In r²SCAN+rVV10, a gap as narrow as this crystal's is often half the real one, or less."]}, "run_times": {"this_property": ["r²SCAN single point, 2 runs (4 atoms): 6 s (90 k-points) and 9 s (350 k-points) on 4 vCPUs (AMD EPYC).", "r²SCAN single point with band energies, 4 runs (4 atoms, 200 k-points): from 8 s (bands at 34 k-points) to 14 s (bands at 206 k-points) on 4 vCPUs (AMD EPYC), summing to 43 s.", "r²SCAN+SOC single point with band energies, 4 runs (4 atoms, 180 k-points): from 13 s (bands at 72 k-points) to 19 s (bands at 171 k-points) on 16 vCPUs (Intel Xeon), summing to 61 s.", "BoltzTraP2, band interpolation and Boltzmann transport (4 atoms, 6 bands, 505 irreducible k-points): 25 s on 4 vCPUs (AMD EPYC).", "BoltzTraP2, band interpolation and search for valleys (4 atoms, 6 bands, 505 irreducible k-points): 23 s on 4 vCPUs (AMD EPYC).", "Together these used 23 vCPU-minutes."]}}